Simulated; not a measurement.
{"formula": "LiHF2", "space_group": "R-3m", "property": "infrared spectrum", "method": {"name": "r²SCAN, from the harmonic vibrations at Γ and the Born charges", "program": "dft", "known_error": "In our tests of r²SCAN on 200 measured infrared and Raman lines of 41 crystals, half of the frequencies were within 1.6% and nine in ten within 7%, soft ones worst, but no intensity was compared with a measurement."}, "notes": ["By symmetry, the optical modes are A1g + Eg, seen in Raman spectra alone; and 2A2u + 2Eu, seen in infrared spectra alone.", "Only a few kinds of bond are examined in naming a mode's motion, so it may also stretch others.", "The lines are at their harmonic, transverse frequencies. Stability away from Γ wasn't calculated. Intensities are areas, averaged over directions and for a mole of the formula as it's written. A relative one has the largest as 100, and is null where symmetry forbids the line. Brackets give the direction of the field that is absorbed. Only the main shares of the kinetic energy are given.", "The remaining notes are on the crystal's structure and ground state.", "The gap of a halide in r²SCAN is typically 25 to 35% too narrow, by our tests."], "caution": "Some of these results are doubtful; see the notes after them.", "values": {"infrared_active_lines": 4, "strongest_line_cm-1": 1518, "its_intensity_km_per_mol": 3646, "total_intensity_km_per_mol": 5185, "highest_polar_longitudinal_frequency_cm-1": 2314, "lines": [{"frequency_cm-1": 163, "symmetry": "Eg", "relative_intensity": null, "raman_active": true, "kinetic_energy": "F 100%", "motion": "turns HF₂ groups"}, {"frequency_cm-1": 261, "symmetry": "A2u (∥ c)", "relative_intensity": 23, "raman_active": false, "kinetic_energy": "Li 80%, F 17%"}, {"frequency_cm-1": 312, "symmetry": "Eu (⊥ c)", "relative_intensity": 10, "raman_active": false, "kinetic_energy": "Li 85%"}, {"frequency_cm-1": 692, "symmetry": "A1g", "relative_intensity": null, "raman_active": true, "kinetic_energy": "F 100%", "motion": "stretches H–F symmetrically"}, {"frequency_cm-1": 1169, "symmetry": "Eu (⊥ c)", "relative_intensity": 9, "raman_active": false, "kinetic_energy": "H 97%", "motion": "bends HF₂ groups"}, {"frequency_cm-1": 1518, "symmetry": "A2u (∥ c)", "relative_intensity": 100, "raman_active": false, "kinetic_energy": "H 95%", "motion": "stretches H–F antisymmetrically"}]}, "structure": {"cell": {"a": 2.959, "c": 13.106}, "sites": [["Li", "3a", 0, 0, 0], ["H", "3b", 0, 0, 0.5], ["F", "6c", 0, 0, 0.4134]], "relaxed_in": "r²SCAN", "starting_structure": "a calculated one from the Materials Project"}, "ground_state": {"method": "r²SCAN", "program": "dft", "energy_above_hull_meV_per_atom": 0, "magnetic_order": "none"}, "notes_on_the_results": {"notes": ["The Born charges, as means over directions and each element's atoms, are 1.07 for Li, 0.94 for H and −1.00 for F. A line's dipole needn't follow from the mean Born charges, since their principal values run from 0.39 to 2.05 for H and from −1.56 to −0.73 for F.", "A proton lies in a short hydrogen bond, which harmonic vibrations describe poorly."]}, "run_times": {"this_property": ["r²SCAN DFPT Γ-point phonons, permittivity and Born charges with their ground state (4 atoms, 256 k-points, further k-points of its own for the field's response): 10 s on 4 vCPUs (Intel Xeon)."]}}